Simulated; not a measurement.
{"reaction": "[VO(O₂)(H₂O)₄]⁺ + H₂O₂ ⇌ [VO(H₂O₂)(O₂)(H₂O)₃]⁺ + H₂O", "what": "Exchange of hydroxide, oxide or water for H₂O₂, to give V(V) with 2 × peroxide, at a net charge of +1", "ligand": {"name": "peroxide", "as_a_neutral_molecule": "H₂O₂", "SMILES_without_its_movable_protons,_and_with_its_donors_numbered": "[O-:1][O-:2]"}, "about": "An equilibrium in water at 25 °C and infinite dilution, of the sort that decides what wet etches, cleans and polishes dissolve and keep in solution. A complex here has one central atom, and is given in its lowest form found, with whatever number of bound waters that has. Ions and ligands are crossed to fill series, so many of these species would really precipitate, polymerise or react further, or form too slowly to be seen, and none of that is considered.", "series": ["Exchange of hydroxide, oxide or water for H₂O₂, to give M(V) with 2 × peroxide, at a net charge of +1", "Exchange of hydroxide, oxide or water for L, with a charge of 0, to give V(V) with 2 × L, at a net charge of +1", "Exchange of hydroxide, oxide or water for H₂O₂, to give V(V) with n × peroxide, at a net charge of +1", "Exchange of hydroxide, oxide or water for H₂O₂, to give V(V) with 2 × peroxide, at a net charge of q"], "method": {"solvent": "There are two models of the water, both inside a continuum. The fuller one gives each solute 12 explicit outer waters, beyond any that are bound to its centre. The other has no outer waters. The continuum has no hydrogen bonds, and hydrates small or highly charged ions too weakly, so without outer waters a reaction that neutralises charge is often too favourable by many powers of ten.", "structures": "The learned potential OrbMol-v2, with a cheap continuum and corrections from DFT, searched the number of bound waters, the donors, the protons' places, the shape and the conformation. The lowest forms were then relaxed in B3LYP-D4 by PySCF, in C-PCM water with SMD's radii, with def2-SVP on H to F, def2-TZVP on heavier atoms (less the main groups' f functions), and diffuse functions on N, chalcogens and halogens. They were ranked by their free energy in ωB97M-V, the main method, less 8 kJ/mol for each bound water, which is our estimate of its gain from outer waters. The lowest was given outer waters, as were any close second and any likely form with one or two more bound waters, which may last only among outer ones. The lowest of those was then taken, by that method and the potential's vibrations, or by DFT's own where those were in doubt. It's used in every method. The model with no outer waters uses the form from which that cluster was begun, which needn't be its own lowest. Except under its clusters, a species is described below as it is with no outer waters.", "outer_waters": "The learned potential searched about 250 arrangements of the outer waters on that form, and B3LYP-D4 relaxed the whole of the likeliest cluster in which the solute keeps its protons and ligands. Its vibrations are from one-sided differences of DFT's forces, less the potential's estimate of their anharmonic error. A solute X has the chemical potential of X(H₂O)₁₂, less that of (H₂O)₁₂ at a twelfth of the liquid's concentration. One minimum so stands for the liquid's many arrangements. Bound waters may come off as it relaxes, which leaves more than 12 outer ones, and those further ones are subtracted at water's own chemical potential. The solute's conformation isn't searched again among the waters, so it may keep an inner hydrogen bond that they would really open. A free ligand, or an ion with only water's ligands, usually has the mean of two or three independent searches. Any CCSD(T) value with outer waters is ωB97M-V's, plus what CCSD(T) changes in the reaction without them, in which each proton is for this counted as H₃O⁺ less H₂O. There is none if a species has another form among the waters.", "free_energies": "All methods share the terms for nuclear motion: a rigid rotor with B3LYP-D4's unscaled harmonic vibrations, from differences of its forces, with Grimme's free-rotor entropy for modes under about 100 cm⁻¹. Small imaginary wavenumbers, which waters' nearly free turns often give, count as real. The terms include the spin's multiplicity and the symmetry number, which for a complex and its clusters is that of its donors on the nearest ideal polyhedron, halved if it's chiral and its ligand isn't. A linear complex has the whole molecule's, if that is larger. Other forms, conformers and orbital degeneracy aren't counted. Solutes are at 1 mol/L, and water is the pure liquid.", "stand_ins": "So it searched again, with a closed-shell element standing in for the centre, for the outer waters of [VO(O₂)(H₂O)₄]⁺, and for the outer waters of [VO(H₂O₂)(O₂)(H₂O)₃]⁺. DFT relaxed both results with the real element, and the second was taken if it was clearly lower or a new form.", "energies": "Final energies are single points by PySCF, in the def2-TZVPD basis with density fitting, in SMD's continuum of water at 25 °C, with SMD18's radii for Br and I and at least 2 Å for each metal. Elements past Kr have def2's scalar-relativistic core potentials, and there is no other relativity, no spin–orbit coupling and no counterpoise correction. The second continuum is C-PCM, with 1.2 times the van der Waals radii (1.32 Å for H, and at least 2.4 Å for metals) and no surface tensions. The values in a vacuum are on the same structures. There most ions with two or more negative charges don't bind their last electrons, which only the basis holds in. CCSD(T) is a composite estimate of its basis limit in a vacuum, with ωB97M-V's solvation energy added: Hartree–Fock in quadruple zeta, MP2's correlation extrapolated from triple and quadruple zeta (both by PySCF), and Psi4's DLPNO-CCSD(T) less its local MP2 in triple zeta, with its normal cut-offs, but for a tight one on pairs and looser ones on triples. The bases are jun-cc-pV(n+d)Z for H, B to F and Al to Cl, cc-pwCVnZ for the d block, and aug-cc-pwCVnZ less its highest diffuse shell for the heavier p block, with core potentials from Cu on. The d block's outer cores and the heavier p block's d shells are correlated, and other cores are frozen. On 14 small reactions of ours, the local approximation was 0.014 eV (0.6% of their mean size) from canonical CCSD(T) on average, and at most 0.04 eV (3%), and bound every complex a little too weakly. The local approximation can err more for a metal's oxo ions than for other species. On seven such reactions it was within 0.04 eV of canonical CCSD(T) for four, and off by 1.0, 2.2 and 2.3 powers of ten for the rest, the last being for HMnO₄'s pKa with no outer waters, which it puts at −2.0 against the canonical −4.3 (about 50% off).", "water": "With outer waters, a water molecule's chemical potential is the step from (H₂O)₁₂ to (H₂O)₁₃, by the means of about 16 searches of each. Without them, it's that of one molecule in the continuum, at 55.34 mol/L.", "properties": "Charges, spins and Wiberg's bond orders are of ωB97M-V's orbitals in SMD, in intrinsic atomic orbitals that are built on the free atoms' Hartree–Fock orbitals. The frontier levels are that calculation's too, where the lowest empty one is often a diffuse state, and the dipole is about the centre of mass.", "tests": "Of 464 species that were searched again with twice the starts, 13 came out over 14 kJ/mol lower with outer waters, which is 2.5 powers of ten in a constant, and 13 as much higher. The largest fall was 25 kJ/mol. Of 925 searches of outer waters on ions that had several, 1 ended over 25 kJ/mol above their middle one, or the lower of two. Such a stray is left out, but wouldn't be noticed in a complex with a ligand, which nearly always has only one. In 189 reactions with no outer waters, ωB97M-V/def2-QZVPPD was 2.9 kJ/mol from the main method on average (4.2% of their free energies' mean size). In 189 reactions with no outer waters, ωB97M-V by Psi4 was 0.9 kJ/mol from the main method on average (1.3% of their free energies' mean size).", "runs": "The runs below include those on rival forms, whose warnings needn't apply to the forms that are used."}, "results": [{"model": "with 12 outer waters", "equation": "[VO(O₂)(H₂O)₄]⁺ + H₂O₂ ⇌ [VO(H₂O₂)(O₂)(H₂O)₃]⁺ + H₂O", "known_error": "We found too few measured constants of this sort to check it. As a rough guide, this is the check of our binding constants. Against 553 binding constants that were measured, or follow from measured constants, ωB97M-V's values with 12 outer waters were 2.5 powers of ten off on average (50% of their mean size), with a mean error of +1.8.", "scatter": "Independent searches of one solute's outer waters scatter by about 6 kJ/mol, which here is a standard deviation of about 1.5 in the value.", "log₁₀ K of exchange": {"ωB97M-V": -0.9, "PBE0-D3(BJ)": 0.1, "r²SCAN-D4": -0.2, "CCSD(T)": -1.4}, "agreement": "The 4 methods differ in sign, and span 1.5. They share the structures and the model of the water, whose errors aren't in that spread."}, {"model": "with no outer waters", "equation": "[VO(O₂)(H₂O)₄]⁺ + H₂O₂ ⇌ [VO(H₂O₂)(O₂)(H₂O)₃]⁺ + H₂O", "known_error": "We found too few measured constants of this sort to check it. As a rough guide, this is the check of our binding constants. Against 553 binding constants that were measured, or follow from measured constants, ωB97M-V's values with no outer waters were 9.3 powers of ten off on average (185% of their mean size), with a mean error of +9.3.", "log₁₀ K of exchange": {"ωB97M-V": -4.9, "PBE0-D3(BJ)": -4.6, "r²SCAN-D4": -4.0, "LC-ωPBE-D3(BJ)": -5.2, "CCSD(T)": -5.4}, "agreement": "The 5 methods agree in sign, and span 1.4, or 29% of ωB97M-V's value. They share the structures and the model of the water, whose errors aren't in that spread.", "in_another_continuum": {"ωB97M-V in C-PCM": -4.7}}], "free_energy's_parts_kJ_per_mol": {"ωB97M-V energy in a vacuum": -23.1, "ωB97M-V SMD solvation": 33.8, "B3LYP-D4 nuclear motion, with spin and symmetry": 17.1, "total with no outer waters": 27.9, "ωB97M-V change to the model with outer waters": -22.6, "total with 12 outer waters": 5.3}, "species": [{"species": "[VO(O₂)(H₂O)₄]⁺", "spin": "singlet", "coordination_number": 7, "shape": "distorted pentagonal bipyramidal", "opposite_each_other": ["H₂O and H₂O", "H₂O and O", "H₂O and O of O₂", "H₂O and O of O₂"], "bonds_to_the_centre": [{"donor": "O of O₂", "B3LYP-D4_lengths_Å": [1.846, 1.848], "ωB97M-V_bond_orders": [0.8, 0.8]}, {"donor": "O", "B3LYP-D4_lengths_Å": [1.576], "ωB97M-V_bond_orders": [2.12]}, {"donor": "H₂O", "B3LYP-D4_lengths_Å": [2.089, 2.095, 2.123, 2.269], "ωB97M-V_bond_orders": [0.33, 0.33, 0.3, 0.17]}], "ωB97M-V_charges_e": {"V": 1.41, "O₂": -0.72, "H₂O, on average": 0.18, "O": -0.43}, "most_positive_proton": {"on": "O", "ωB97M-V_charge_e": 0.448, "B3LYP-D4_bond_length_Å": 0.972}, "ωB97M-V_levels_eV": {"highest filled": -9.729, "lowest empty": -0.31}, "ωB97M-V_dipole_D": 15.01, "ωB97M-V_SMD_solvation_energy_kJ_per_mol": -409.8, "CCSD_T1_diagnostic": 0.0263, "B3LYP-D4_zero_point_energy_kJ_per_mol": 290.7, "symmetry_number": 1, "searched": {"relaxations by the learned potential": 396, "constitutions ranked by DFT": 55, "forms that DFT began to relax": 8}, "other_forms": [{"form": "[VO(O₂)(H₂O)₃]⁺", "spin": "singlet", "shape": "pentagonal pyramidal", "donors": {"O of O₂": 2, "H₂O": 3, "O": 1}, "free_energy_above_it_with_no_outer_waters_kJ_per_mol": {"ωB97M-V": 20.4, "PBE0-D3(BJ)": 14.5, "r²SCAN-D4": 19.7, "LC-ωPBE-D3(BJ)": 16.2}}], "its_clusters_with_outer_waters": [{"hydrogen_bonds_given_to_the_outer_waters": 8, "hydrogen_bonds_taken_from_them": 4, "ωB97M-V_charge_on_them_e": 0.49, "B3LYP-D4_bonds_to_the_centre_Å": {"O of O₂": [1.85, 1.867], "O": [1.594], "H₂O": [2.041, 2.067, 2.096, 2.279]}, "ωB97M-V_chemical_potential_less_that_with_no_outer_waters_kJ_per_mol": -29.4}]}, {"species": "H₂O₂", "spin": "singlet", "the_ligands'_movable_protons_are_on": {"O": 2}, "most_positive_proton": {"on": "O", "ωB97M-V_charge_e": 0.427, "B3LYP-D4_bond_length_Å": 0.975}, "ωB97M-V_most_negative_donor's_charge_e": -0.43, "ωB97M-V_levels_eV": {"highest filled": -11.226, "lowest empty": 1.436}, "ωB97M-V_dipole_D": 2.77, "ωB97M-V_SMD_solvation_energy_kJ_per_mol": -37.8, "CCSD_T1_diagnostic": 0.012, "B3LYP-D4_zero_point_energy_kJ_per_mol": 68.7, "symmetry_number": 2, "searched": {"relaxations by the learned potential": 88, "constitutions ranked by DFT": 1, "forms that DFT began to relax": 1}, "its_clusters_with_outer_waters": [{"hydrogen_bonds_given_to_the_outer_waters": 2, "hydrogen_bonds_taken_from_them": 3, "ωB97M-V_charge_on_them_e": 0.06, "ωB97M-V_chemical_potential_less_that_with_no_outer_waters_kJ_per_mol": 17.4}, {"hydrogen_bonds_given_to_the_outer_waters": 2, "hydrogen_bonds_taken_from_them": 3, "ωB97M-V_charge_on_them_e": 0.05, "ωB97M-V_chemical_potential_less_that_with_no_outer_waters_kJ_per_mol": 14.0}, {"hydrogen_bonds_given_to_the_outer_waters": 2, "hydrogen_bonds_taken_from_them": 3, "ωB97M-V_charge_on_them_e": 0.04, "ωB97M-V_chemical_potential_less_that_with_no_outer_waters_kJ_per_mol": 11.1}]}, {"species": "[VO(H₂O₂)(O₂)(H₂O)₃]⁺", "spin": "singlet", "coordination_number": 7, "shape": "distorted pentagonal bipyramidal", "opposite_each_other": ["H₂O and O", "O of O₂ and OH of H₂O₂", "O of O₂ and OH of H₂O₂"], "bonds_to_the_centre": [{"donor": "O of O₂", "B3LYP-D4_lengths_Å": [1.833, 1.836], "ωB97M-V_bond_orders": [0.82, 0.81]}, {"donor": "OH of H₂O₂", "B3LYP-D4_lengths_Å": [2.269], "ωB97M-V_bond_orders": [0.22]}, {"donor": "O", "B3LYP-D4_lengths_Å": [1.577], "ωB97M-V_bond_orders": [2.1]}, {"donor": "H₂O", "B3LYP-D4_lengths_Å": [2.062, 2.088, 2.222], "ωB97M-V_bond_orders": [0.35, 0.32, 0.19]}], "ωB97M-V_charges_e": {"V": 1.41, "H₂O₂": 0.19, "O₂": -0.71, "H₂O, on average": 0.18, "O": -0.43}, "the_ligands'_movable_protons_are_on": {"O, bound to the centre": 1, "O": 1}, "most_positive_proton": {"on": "O", "ωB97M-V_charge_e": 0.454, "B3LYP-D4_bond_length_Å": 0.978}, "ωB97M-V_levels_eV": {"highest filled": -9.817, "lowest empty": -0.419}, "ωB97M-V_dipole_D": 13.87, "ωB97M-V_SMD_solvation_energy_kJ_per_mol": -383.0, "CCSD_T1_diagnostic": 0.0259, "B3LYP-D4_zero_point_energy_kJ_per_mol": 303.7, "symmetry_number": 1, "searched": {"relaxations by the learned potential": 528, "constitutions ranked by DFT": 84, "forms that DFT began to relax": 15}, "other_forms": [{"form": "[VO(H₂O₂)(O₂)(H₂O)₂]⁺", "spin": "singlet", "shape": "pentagonal pyramidal", "donors": {"OH of H₂O₂": 1, "O of O₂": 2, "O": 1, "H₂O": 2}, "the_ligands'_movable_protons_are_on": {"O, bound to the centre": 1, "O": 1}, "free_energy_above_it_with_no_outer_waters_kJ_per_mol": {"ωB97M-V": 10.0, "PBE0-D3(BJ)": 6.0, "r²SCAN-D4": 11.4, "LC-ωPBE-D3(BJ)": 5.3}}, {"form": "[V(O₂)₂(H₂O)₃]⁺", "spin": "singlet", "shape": "pentagonal bipyramidal", "donors": {"O of O₂": 4, "H₂O": 3}, "free_energy_above_it_with_no_outer_waters_kJ_per_mol": {"ωB97M-V": 21.5, "PBE0-D3(BJ)": 2.9, "r²SCAN-D4": -14.8, "LC-ωPBE-D3(BJ)": 15.6}}], "B3LYP-D4_harmonic_wavenumbers_cm⁻¹": "65 85 125 146 161 178 196 201 223 228 248 271 284 294 316 331 343 381 382 408 430 542 571 581 605 615 672 736 884 970 997 1047 1359 1432 1572 1589 1603 3489 3671 3689 3715 3749 3766 3791 3827", "B3LYP-D4_atoms_Å": "V 0.000 0.000 0.000; O -0.326 -2.222 -0.326; O -1.508 -2.610 -1.030; O 0.823 1.376 0.888; O -0.518 1.665 0.575; O -2.022 -0.092 -0.394; O 0.416 0.156 -1.513; O -0.594 -0.846 1.967; O 1.777 -0.995 0.457; H 0.397 -2.576 -0.883; H -1.877 -3.300 -0.444; H -2.271 -0.990 -0.716; H -2.593 0.107 0.368; H -0.216 -0.398 2.742; H -0.459 -1.796 2.115; H 2.544 -0.712 -0.071; H 2.049 -0.936 1.390", "its_clusters_with_outer_waters": [{"hydrogen_bonds_given_to_the_outer_waters": 7, "hydrogen_bonds_taken_from_them": 2, "ωB97M-V_charge_on_them_e": 0.58, "B3LYP-D4_bonds_to_the_centre_Å": {"O of O₂": [1.848, 1.862], "OH of H₂O₂": [2.21], "O": [1.581], "H₂O": [2.037, 2.061, 2.245]}, "ωB97M-V_chemical_potential_less_that_with_no_outer_waters_kJ_per_mol": -46.9}], "the_first_cluster's_B3LYP-D4_atoms_Å": "V 0.000 0.000 0.000; O -0.570 -2.130 -0.140; O -1.949 -2.432 -0.395; O 1.140 1.357 0.522; O -0.212 1.752 0.594; O -2.051 0.087 0.178; O -0.026 0.109 -1.577; O -0.066 -0.665 2.143; O 1.725 -1.082 0.077; H -0.099 -2.555 -0.952; H -2.188 -2.985 0.418; H -2.389 -0.810 -0.076; H -2.372 0.243 1.112; H 0.580 -0.210 2.741; H 0.022 -1.633 2.337; H 2.187 -1.197 -0.802; H 2.395 -0.770 0.756; O 0.022 -3.272 2.870; H -0.767 -3.651 2.415; H 0.772 -3.838 2.632; O 2.733 -1.503 -2.333; H 3.643 -1.826 -2.412; H 2.673 -0.684 -2.891; O -2.429 -3.810 1.770; H -2.885 -4.662 1.693; H -2.900 -3.291 2.487; O 3.430 -0.228 1.906; H 2.860 0.149 2.616; H 3.931 -0.941 2.329; O 0.534 -3.137 -2.215; H 0.796 -4.064 -2.103; H 1.373 -2.636 -2.356; O 2.407 0.767 -3.773; H 2.302 1.515 -3.164; H 3.149 1.019 -4.346; O -1.192 -2.851 5.334; H -0.832 -2.049 5.744; H -0.625 -3.011 4.546; O -0.094 2.769 3.215; H -0.267 2.438 2.309; H -0.954 2.679 3.679; O -3.437 -2.324 3.748; H -3.256 -1.409 3.429; H -2.718 -2.489 4.403; O -2.639 2.415 4.373; H -3.278 3.118 4.171; H -2.722 2.264 5.328; O 1.606 0.749 3.750; H 1.028 1.557 3.675; H 1.619 0.507 4.688; O -2.597 0.138 2.776; H -2.666 0.946 3.333; H -1.647 -0.124 2.792"}], "run_times": ["a search by a learned potential (OrbMol-v2, with a cheap continuum), with single points by B3LYP-D4 in C-PCM water in PySCF, 4 runs (3 to 17 atoms): 18 to 317 s each on 8 vCPUs (AMD EPYC, Intel Xeon).", "relaxation of the likeliest forms by B3LYP-D4 in C-PCM water, in PySCF, 6 runs (13 to 20 atoms): 42 to 475 s each on 8 vCPUs (AMD EPYC, Intel Xeon).", "a search by a learned potential (OrbMol-v2, with a cheap continuum), with single points and forces by B3LYP-D4 in C-PCM water in PySCF, 4 runs (19 to 20 atoms): 268 to 710 s each on 8 vCPUs (AMD EPYC).", "relaxation of the likeliest forms by B3LYP-D4 in C-PCM water, in PySCF, 2 runs (3 to 4 atoms): 17 to 22 s each on 4 vCPUs (AMD EPYC).", "vibrations by B3LYP-D4 in C-PCM water, in PySCF, 2 runs (3 to 4 atoms): 5 to 9 s each on 4 vCPUs (AMD EPYC).", "def2-TZVPD single points in PySCF, in four functionals in SMD water, and in ωB97M-V also in C-PCM and a vacuum, 16 runs (3 to 17 atoms): 11 to 676 s each on 4 vCPUs (AMD EPYC, Intel Xeon).", "vibrations by B3LYP-D4 in C-PCM water, in PySCF, 5 runs (13 to 17 atoms): 125 to 300 s each on 16 vCPUs (AMD EPYC).", "a search of outer waters by a learned potential (OrbMol-v2, with a cheap continuum), 5 runs (40 to 53 atoms): 629 to 1,132 s each on 32 vCPUs (AMD EPYC).", "relaxation with outer waters by B3LYP-D4 in C-PCM water, in PySCF, 7 runs (40 to 53 atoms): 251 to 1,334 s each on 16 vCPUs (AMD EPYC, Intel Xeon).", "a search of outer waters by a learned potential (OrbMol-v2, with a cheap continuum), with a closed-shell stand-in for the centre, 2 runs (52 to 53 atoms): 1,324 to 1,550 s each on 32 vCPUs (AMD EPYC).", "vibrations with outer waters by B3LYP-D4 in C-PCM water, in PySCF, 7 runs (40 to 53 atoms): 796 to 2,380 s each on 32 vCPUs (AMD EPYC).", "def2-TZVPD single points in PySCF, in three functionals in SMD water, 2 runs (52 to 53 atoms): 1,702 to 1,879 s each on 16 vCPUs (AMD EPYC).", "def2-TZVPD single points in PySCF, in three functionals in SMD water, 3 runs (40 atoms): 822 to 1,223 s each on 8 vCPUs (AMD EPYC)."]}